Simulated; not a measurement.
{"formula": "Ni5SiBi", "space_group": "P4/mmm", "property": "optical response and colour of a metal", "method": {"name": "r²SCAN", "program": "dft", "known_error": "In our tests on 21 metals, its reflectance near 633 nm missed the measured one by 4 percentage points in the median, but by 19 to 28 in copper, TiN and AuAl₂, and in an earlier test by 38 in VN."}, "notes": ["The spectrum is that of independent particles, without local fields or spin–orbit coupling. The free electrons' damping isn't calculated, but taken as 0.1 eV. The transitions between bands are smeared by 0.1 eV, and their lifetimes, which would smooth peaks and dips, are left out.", "A reflectance is a flat surface's at normal incidence, and the colour is that of its mirror reflection in daylight. They and ε are means over polarisations. The film is free-standing and has that mean ε, and the sunlight is AM1.5G. The sphere is far smaller than the wavelength, and a value for a range is a mean over photon energy. The dip is the lowest clear local minimum from 390 to 750 nm, and its place is only rough.", "The lowest plasmon is taken as the first energy at which ε₁ rises through zero with an ε₂ under 2, or under 5 if that zero is sharp. The strongest peak of energy loss can lie far higher. Over 8 eV ε₁ often grazes zero, so the plasmon can be many eV wide, and another zero could have counted. Its energy hasn't been tested against measurement."], "structure": {"cell": {"a": 3.76, "c": 6.399}, "sites": [["Ni", "1a", 0, 0, 0], ["Ni", "4i", 0, 0.5, 0.2993], ["Si", "1b", 0, 0, 0.5], ["Bi", "1c", 0.5, 0.5, 0]], "relaxed_in": "r²SCAN", "starting_structure": "a guess, made by putting other elements into a structure that a learned potential had relaxed, and scaling its cell"}, "values": {"unscreened_plasma_energy_of_free_electrons_eV": 3.65, "least_unscreened_plasma_energy_over_polarisations_eV": 3.6, "polarisation_of_plasmon_and_onset": "none, as they are those of the mean ε", "lowest_plasmon_eV": 17.25, "interband_onset_eV": null, "reflectance_percent": {"450 nm": 48, "550 nm": 55, "633 nm": 60, "650 nm": 61}, "permittivity_at_633_nm": {"ε1": -7.1, "ε2": 17}, "dip_in_reflectance": {"wavelength_nm": 400, "reflectance_percent": 39}, "interband_ε2": {"0.5 eV": 54, "0.75 eV": 74, "1 eV": 49, "1.25 eV": 38, "1.5 eV": 31, "2 eV": 16, "3 eV": 9.1, "5 eV": 8.2}, "plasmonic_quality_−ε1/ε2_at_633_nm": 0.42, "colour_CIELAB": {"L*": 79, "a*": 1, "b*": 7, "C*": 8}, "sunlight_absorbed_by_an_opaque_piece_percent": 39, "daylight_through_a_10_nm_film_percent": 30, "width_of_hyperbolic_range_eV": 0.0, "absorption_of_a_small_sphere_in_water_um2_per_um3": {"400 to 700 nm": 21, "700 to 1350 nm": 4.3}, "mean_interband_ε2_from_800_to_2500_nm": 49}, "ground_state": {"method": "r²SCAN", "program": "dft", "energy_above_hull_meV_per_atom": 178, "magnetic_order": "none"}, "notes_on_the_results": {"notes": ["The free electrons' plasma energy is 3.65 eV (3.7 across c and 3.6 along c). The mean ε₁ first rises through zero at 0.50 eV, but with an ε₂ of 65 that is too damped to count as a plasmon. The lowest zero that is sharp, or has little loss, is the plasmon at 17.25 eV.", "Up to 8 eV, the mean ε₂ of the transitions between bands has a local peak of 73 at 0.8 eV. It is already over 1 at 0.3 eV, the lowest energy that is looked at, so no onset is given. A clear window, in which it stays under 1 just above the plasmon, is looked for only where the plasmon lies under 5 eV.", "At 633 nm, by axis, ε is −9.3 + 18i across c and −2.9 + 15i along c. Depending on the polarisation, it reflects 64% across c and 53% along c, a contrast of 11 points.", "The absorption of a small sphere of it in water has no strong, clear peak between 0.5 and 5 eV, but rises to 52 μm² per μm³ by 5 eV. The sphere's plasmon needs ε₁ near −3.5 and a small ε₂.", "From 6.68 eV to 7.31 eV, ε₁ is negative for one polarisation and positive for another, and that is the widest of several such stretches. But to count as hyperbolic it has to be larger in size than ε₂ in both, and no such range is 0.05 eV wide. Within that stretch it comes nearest at 7.23 eV, where ε is −0.63 + 6.1i across c and 0.87 + 8.4i along c."]}, "run_times": {"this_property": ["r²SCAN single point with independent-particle optics (7 atoms, 640 k-points, 320-point k-mesh for the optics, 111 bands, k·p interpolation between the k-points): 66 s on 4 vCPUs (AMD EPYC)."]}}